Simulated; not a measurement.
{"formula": "Ba3Sr4(BO3)3F5", "space_group": "P6_3mc", "property": "point defect", "of": {"defect": "F vacancy", "site": ["F", "6c", 0.4223, 0.5777, -0.0169]}, "method": {"name": "r²SCAN supercell at one k-point, searched from several starting structures in PBEsol, corrected for its size, and set against HSE06's band edges", "program": "VASP 6.6.1, with our DFT code for the band edges and the permittivity, and pydefect 0.10.1 for the correction", "known_error": "Seven anion vacancies' levels were 0.6 eV from measured ones on average; formation energies were 0.5 eV off for Schottky and Frenkel pairs, nearly all in halides, and a like calculation of neutral oxygen vacancies was 0.8 eV off."}, "notes": ["The remaining notes are on the crystal's structure and ground state.", "The gap in r²SCAN is typically 20 to 30% too narrow, by our tests."], "caution": "Some of these results are doubtful; see the notes after them.", "values": {"stable_charges": null, "transition_levels": null, "formation_energy_with_fermi_level_at_valence_band_top_eV": null, "formation_energy_with_fermi_level_in_mid_gap_eV": null}, "structure": {"cell": {"a": 10.732, "c": 7.048}, "sites": [["Ba", "6c", 0.1409, 0.8591, 0], ["Sr", "2b", "1/3", "2/3", 0.2306], ["Sr", "6c", 0.4642, 0.5358, 0.6581], ["B", "6c", 0.1889, 0.8111, 0.4383], ["O", "6c", 0.1657, 0.8343, 0.6241], ["O", "12d", 0.0906, 0.402, 0.3444], ["F", "2a", 0, 0, 0.3993], ["F", "2b", "1/3", "2/3", 0.579], ["F", "6c", 0.4223, 0.5777, -0.0169]], "relaxed_in": "r²SCAN", "starting_structure": "a measured one from the Crystallography Open Database"}, "ground_state": {"method": "r²SCAN", "program": "our DFT code", "energy_above_hull_meV_per_atom": 0, "magnetic_order": "none"}, "notes_on_the_results": {"notes": ["Charges from +1 to −1 were calculated, in a supercell of 96 atoms whose images lie 10.7 Å apart. There, at one mean-value k-point, away from Γ, VASP relaxed seven defect structures with PBEsol, and then, with r²SCAN, the best at each charge that the defect held. A relaxation stops, often at its first step in the second functional, once it is predicted to gain under 4 meV more in the first or 8 meV in the second, and that gain is counted. One that runs out of steps may have up to 50 meV left. The size correction (after Kumagai and Oba) uses a static permittivity of 11.0 to 16.8 by axis. Of three sites it is on the one that is lowest at a charge of +1, by 0.19 and 0.35 eV in PBEsol. Its other charges were started only there, and on another site its levels may differ.", "The band edges are HSE06's, by our DFT code, 6.2 eV apart. Aligned by the mean electrostatic potential, HSE06's valence-band top lies 0.84 eV below r²SCAN's, and its conduction-band bottom 0.34 eV above r²SCAN's, whose gap is 5.01 eV with the supercell's settings. Unless it is said below, a deep level stays put while those edges move, so its depth changes by that edge's shift.", "The defect's levels aren't settled, since at a charge of 0 a run didn't finish or didn't settle, and at a charge of −1 the whole cell rearranged. Started from the same rearrangement, the perfect supercell falls by 0.72 eV in PBEsol, so at the search's rough settings the crystal itself isn't stable.", "The study goes on without counting those runs of the defect, so none of the numbers below is settled. That leaves no calculated state at a charge of 0 and −1, though one there may be stable. It may lie far lower, so any formation energy below may be far too high, and any charge beyond those that were calculated is a guess. Started from the distortion around one of the defect's states, the perfect supercell falls by 0.72 eV in PBEsol, and each state's energy may hold a gain of that kind. As the Fermi level rises through the gap, the defect's charge goes from +1 to 0. (+1/0) isn't settled: at a charge of 0, a state that holds its electron may be missing. It isn't known whether the defect can turn negative.", "At a charge of +1, its 3 nearest Sr (at first 2.40 to 2.44 Å away) move about 0.1 Å outwards, its 2 nearest F (at first 2.86 Å away) move about 0.3 Å inwards, and its 2 nearest O (at first 2.92 Å away) move about 0.1 Å inwards.", "Formation energy, not settled: −1.07 eV with the Fermi level in mid-gap (−4.16 eV at the valence-band top and 1.92 eV or less at the conduction-band bottom), under the conditions of growth that favour the defect most, with a chemical potential, counted from the element at 0 K, of −5.94 eV for F, in equilibrium with solid BaF₂ from the Materials Project, solid Sr₃(BO₃)₂ from the Materials Project, solid Ba₅(BO₃)₃F, solid SrO from the Materials Project and solid Ba₂SrB₁₈ from the Materials Project. Under the conditions that favour it least, it costs 2.41 eV more. Where the energy is below zero, the defect would form until it had moved the Fermi level.", "At a charge of 0 and −1 at least one starting structure didn't settle, or rearranged the whole cell, and is left out. Not every starting structure settled in the search for a distortion that traps an electron at a charge of +1, so a lower state at a charge of 0 may have been missed.", "These further numbers aren't settled. A state at a charge of −1 isn't counted, since the whole cell rearranged. If it is counted, then by r²SCAN's own states, at +1 and −1, (+1/−1) lies 1.23 eV below the conduction-band bottom. A rearranged cell's energy may include the 0.72 eV that the perfect supercell gains too. With a calculated band mass of 1.6 free-electron masses, a hydrogen-like model would bind the electron at a charge of 0 by roughly 0.1 eV.", "The remaining notes are on the crystal's structure and ground state.", "The crystal's relaxation moved far from the starting structure."]}, "run_times": {"this_property": ["Our DFT code, r²SCAN single point (48 atoms, 36 k-points): 60 s on 4 vCPUs (AMD EPYC).", "Our DFT code, HSE06 single point (48 atoms, 12 k-points): 2.4 min on 16 vCPUs (AMD EPYC).", "Our DFT code, r²SCAN single point with band energies (48 atoms, 36 k-points, bands at 4 k-points): 21 s on 16 vCPUs (AMD EPYC).", "Our DFT code, r²SCAN DFPT Γ-point phonons, permittivity and Born charges with their ground state (48 atoms, 36 k-points, further k-points of its own for the field's response): 7.5 min on 16 vCPUs (AMD EPYC).", "pydefect, finite-size charge corrections, 11 runs: 2 to 7 s each on 4 vCPUs (AMD EPYC), summing to 36 s.", "Its runs, timed or not, include those on the perfect crystal, and any on an element, but not those behind its hull of competing phases."]}}